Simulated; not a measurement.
{"formula": "Fe2TiO5", "space_group": "C2/c", "property": "band gap", "method": {"name": "HSE06, without phonons or spin–orbit coupling", "program": "dft", "known_error": "In our tests on 44 magnetic insulators of 3d metals, HSE06 missed the measured gap, mostly an edge of absorption, by 0.7 eV on average, and was usually too wide."}, "notes": ["Whether the gap is direct is judged in the zone of the magnetic cell, which is twice as large as the crystal's primitive cell and folds its bands.", "Excitations within a partly filled d shell can absorb light far below this gap.", "The remaining notes are on the crystal's structure and ground state.", "A real form can lie above another if it is made at high pressure or temperature. DFT can also misrank two forms, as r²SCAN puts rutile above anatase, and hcp Co above bcc.", "r²SCAN+U can choose the wrong magnetic order, or give one to a crystal that really has none."], "values": {"band_gap_eV": 3.42, "gap_type": "indirect, but nearly direct", "least_direct_gap_eV": 3.44, "sizes_of_the_largest_moments_within_atomic_spheres_μB": {"Fe": 3.89, "O": 0.13}}, "measured": ["Measured on Fe2TiO5 (Cmcm): band gap 2.2 eV.", "Measured on Fe2TiO5 (Cmcm): band gap 2.18 eV.", "Measured on Fe2TiO5 (pseudobrookite, Cmcm): band gap 2.3 eV.", "Measured on TiFe2O5 (alloy, Cmcm): smallest direct gap 2.16 eV (diffuse reflectance)."], "structure": {"cell": {"a": 10.143, "b": 5.028, "c": 7.053, "beta": 111.07}, "sites": [["Fe", "8f", 0.1353, 0.4954, 0.2282], ["Ti", "4a", 0, 0, 0], ["O", "4e", 0, 0.8135, 0.25], ["O", "8f", 0.0824, 0.3333, 0.4505], ["O", "8f", 0.1849, 0.1523, 0.1503]], "relaxed_in": "r²SCAN+U (U = 2.5 eV on Fe and 1.4 eV on Ti)", "starting_structure": "a calculated one from the Materials Project"}, "ground_state": {"method": "r²SCAN+U", "program": "dft", "energy_above_hull_meV_per_atom": 32, "band_gap_eV": 2.49, "magnetic_order": "antiferromagnetic"}, "notes_on_the_results": {"notes": ["The remaining notes are on the crystal's structure and ground state.", "Another structure of this formula, one from the Materials Project in space group Cmc2_1, lies 13 meV per atom below the crystal."]}, "run_times": {"this_property": ["HSE06 single point with band energies (32 atoms, 24 k-points, bands at 4 k-points, spin-polarised): 7.4 min on 16 vCPUs (AMD EPYC)."]}}